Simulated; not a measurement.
{"material": "amorphous Sr₀.₇Al₀.₃O₀.₈₄N₀.₂₁ on 4H-SiC", "family": "amorphous insulators on GaN and silicon carbide", "design": {"channel": "4H-SiC", "host": "Sr", "guest": "Al", "share": 0.3, "nitrogen": 0.2}, "what": "one cell of amorphous Sr₀.₇Al₀.₃O₀.₈₄N₀.₂₁", "formula": "Al16Sr38N12O44", "method": "Quenched from the melt with the learned potential PET-MAD, which also gave the vibrations, and relaxed with its cell in r²SCAN (our DFT code). The gap with vibrations is from one snapshot, so its difference from the gap at rest is noisy. A gap is at Γ. It passes over one filled level for every 20 anions, and up to as many empty ones that are spread over fewer than ten atoms. Our DFT code is version 0.2.0, and VASP is version 6.6.1, in our patched build r10. PET-MAD gives forces in two ways, as the gradient of its energy and by a quicker direct prediction, which needn't agree with it. This cell was quenched with the gradient, and the glasses in the method's own check against measurements with the direct forces. The optical permittivity is from r²SCAN in VASP.", "check_against_measurements": {"summary": "Barriers for holes were compared with 18 photoemission values from three groups, mostly of simple oxides on GaN. A change of insulator within one group's values was 0.63 eV off, against 1.03 eV for predicting no change, but among the metal oxides alone it was hardly better than predicting no change. Barriers for electrons failed the same check (1.6 eV off, no better than no change), and oxynitrides, the interface's own dipole and the other properties are unchecked.", "properties": {"barrier for holes": {"bar": "missed, with an error in a change of 0.63 eV, where 0.5 was allowed and predicting no change gives 1.03", "least_change_taken_as_resolved": "0.65 eV"}}, "failed": {"barrier for electrons": "an error in a change of 1.63 eV, against a bar of 0.50 and 1.60 for predicting no change"}}, "known_limit": "Against 12 measured cases on GaN and SiC, ten of this method's conduction edges were within about 0.8 eV, as often high as low. MgO's was about 3 eV too low, and that of an oxide of Al and Ti 1.5 eV too high. So a change in the barrier for electrons between insulators was no better than predicting none.", "caveats": ["By our own rule, a cell is partly crystallised if its cations' strongest Bragg peak is over half a perfect crystal's. Glassy ones have 0.15 to 0.4 of it, and some lie between.", "The hybrid's gaps of these glasses can miss those of real films by about 2 eV either way. Silica's is 9.9 eV against a measured 8.9 (Afanas'ev and Stesmans, 2000), and MgO's barriers on GaN are 2.3 eV for holes and 0.1 for electrons, against a measured 1.2 and 2.8 (Supardan and colleagues, 2019)."], "quench_ps": 13.8, "partly_crystallised": false, "density_g_cm3": 4.026, "optical_permittivity_zz": 3.523, "gap_ev": {"r2scan": 1.519, "hse06": 2.265, "dielectric_dependent_pbe0": 3.217, "dielectric_dependent_pbe0_with_vibrations": 3.413}, "cations": {"Al": {"anions_around": 3.938, "median_bond_angstrom": 1.812}, "Sr": {"anions_around": 5.526, "median_bond_angstrom": 2.571}}, "largest_force_left_ev_angstrom": 0.037, "structure_from_learned_potential": {"lattice_angstrom": [[12.434, 0.0, 0.0], [0.0, 12.434, 0.0], [0.0, 0.0, 12.434]], "sites_fractional": [["O", 0.3054, 0.214, 0.9528], ["Al", 0.7344, 0.2089, 0.3262], ["O", 0.2928, 0.3302, 0.4362], ["N", 0.1565, 0.0418, 0.8584], ["Al", 0.6454, 0.9392, 0.6945], ["O", 0.1435, 0.7077, 0.775], ["Al", 0.2677, 0.2754, 0.3064], ["O", 0.8309, 0.7865, 0.1533], ["O", 0.9079, 0.8901, 0.9365], ["Sr", 0.9148, 0.9936, 0.095], ["O", 0.9699, 0.6016, 0.8874], ["Sr", 0.5893, 0.65, 0.3232], ["O", 0.7282, 0.0272, 0.0882], ["Sr", 0.0077, 0.8724, 0.7687], ["O", 0.5484, 0.1342, 0.0306], ["O", 0.4958, 0.4305, 0.0787], ["O", 0.6748, 0.8076, 0.7443], ["Sr", 0.2708, 0.7321, 0.936], ["Al", 0.4706, 0.056, 0.6753], ["O", 0.6049, 0.8247, 0.4103], ["Sr", 0.6286, 0.4712, 0.5612], ["Al", 0.0667, 0.5088, 0.2677], ["Al", 0.1765, 0.9992, 0.997], ["Sr", 0.6837, 0.369, 0.1141], ["Sr", 0.9826, 0.272, 0.3325], ["Sr", 0.1393, 0.2662, 0.0845], ["N", 0.4223, 0.6246, 0.8535], ["O", 0.034, 0.6327, 0.1999], ["Al", 0.7454, 0.3574, 0.8031], ["Sr", 0.404, 0.8141, 0.4824], ["O", 0.7517, 0.9846, 0.6088], ["O", 0.8168, 0.2839, 0.2365], ["Sr", 0.1322, 0.4106, 0.5107], ["N", 0.2792, 0.8748, 0.6743], ["O", 0.1913, 0.5346, 0.3351], ["Sr", 0.5564, 0.5898, 0.9845], ["Sr", 0.3089, 0.465, 0.9748], ["Sr", 0.8812, 0.6793, 0.3038], ["O", 0.1502, 0.198, 0.2949], ["Sr", 0.7102, 0.8646, 0.954], ["O", 0.1516, 0.7674, 0.5381], ["Sr", 0.9645, 0.7246, 0.0272], ["Sr", 0.6934, 0.1857, 0.6193], ["N", 0.3449, 0.6563, 0.6256], ["O", 0.3905, 0.7005, 0.3251], ["Sr", 0.5032, 0.2839, 0.4038], ["N", 0.2829, 0.9136, 0.0478], ["Sr", 0.9497, 0.4466, 0.9987], ["Sr", 0.0138, 0.1748, 0.6983], ["O", 0.7519, 0.6006, 0.4646], ["O", 0.7717, 0.363, 0.9432], ["O", 0.1221, 0.3986, 0.927], ["O", 0.0094, 0.2661, 0.5281], ["Sr", 0.4289, 0.2511, 0.1164], ["Sr", 0.5763, 0.0212, 0.431], ["O", 0.6158, 0.2013, 0.2365], ["Sr", 0.2095, 0.7077, 0.2472], ["O", 0.0969, 0.062, 0.0943], ["O", 0.5237, 0.9284, 0.6082], ["O", 0.6225, 0.2895, 0.7811], ["N", 0.3361, 0.0997, 0.7379], ["O", 0.0345, 0.4015, 0.1816], ["Sr", 0.7873, 0.4487, 0.3461], ["Al", 0.2291, 0.7357, 0.6601], ["Sr", 0.3567, 0.5314, 0.4727], ["O", 0.2937, 0.6292, 0.0914], ["Al", 0.3803, 0.5524, 0.728], ["Sr", 0.4375, 0.3003, 0.7302], ["Sr", 0.4198, 0.0385, 0.9263], ["N", 0.4901, 0.1554, 0.5666], ["O", 0.7592, 0.6668, 0.9774], ["O", 0.2903, 0.4498, 0.7803], ["Sr", 0.9977, 0.666, 0.5164], ["O", 0.257, 0.951, 0.4341], ["O", 0.7495, 0.4734, 0.7221], ["Al", 0.1841, 0.9067, 0.5494], ["Sr", 0.3825, 0.5138, 0.222], ["Sr", 0.4396, 0.8307, 0.1699], ["Sr", 0.4647, 0.7831, 0.7392], ["O", 0.5429, 0.9879, 0.2241], ["N", 0.5748, 0.0259, 0.7912], ["O", 0.9798, 0.4923, 0.3874], ["Sr", 0.8933, 0.4033, 0.6074], ["N", 0.7105, 0.2936, 0.4488], ["O", 0.8966, 0.8197, 0.4341], ["O", 0.4588, 0.466, 0.6405], ["O", 0.8392, 0.2654, 0.74], ["N", 0.1009, 0.0061, 0.6209], ["Al", 0.0352, 0.6111, 0.7624], ["Al", 0.1533, 0.4061, 0.7861], ["Al", 0.2397, 0.1707, 0.8337], ["Sr", 0.6871, 0.1516, 0.9024], ["N", 0.5995, 0.7423, 0.1259], ["O", 0.5176, 0.4803, 0.381], ["O", 0.2819, 0.3514, 0.1871], ["O", 0.1722, 0.2663, 0.7519], ["N", 0.0661, 0.4853, 0.6912], ["O", 0.3676, 0.1734, 0.2969], ["Al", 0.2218, 0.9982, 0.7279], ["Al", 0.6102, 0.0854, 0.1481], ["O", 0.9398, 0.6987, 0.6899], ["Sr", 0.2384, 0.033, 0.2519], ["Al", 0.7311, 0.6841, 0.1139], ["Sr", 0.7885, 0.6432, 0.7942], ["Sr", 0.2827, 0.1431, 0.5208], ["Sr", 0.9066, 0.0009, 0.4852], ["Sr", 0.7099, 0.8963, 0.2583], ["Sr", 0.7381, 0.778, 0.5414], ["O", 0.7483, 0.5655, 0.1925], ["O", 0.7749, 0.072, 0.3531]]}, "structure_after_r2scan": {"lattice_angstrom": [[12.759, -0.037, -0.16], [-0.037, 12.646, 0.094], [-0.16, 0.094, 11.848]], "sites_fractional": [["O", 0.3257, 0.2274, 0.9488], ["Al", 0.7213, 0.231, 0.3387], ["O", 0.3047, 0.3262, 0.4492], ["N", 0.1624, 0.0654, 0.8708], ["Al", 0.6423, 0.938, 0.7009], ["O", 0.1464, 0.6803, 0.7743], ["Al", 0.2763, 0.2691, 0.3169], ["O", 0.825, 0.797, 0.1464], ["O", 0.9272, 0.8682, 0.9231], ["Sr", 0.9214, 0.9744, 0.0822], ["O", 0.9699, 0.5821, 0.8787], ["Sr", 0.5807, 0.6509, 0.3114], ["O", 0.7441, 0.049, 0.0872], ["Sr", 0.019, 0.8417, 0.7452], ["O", 0.5804, 0.1869, 0.0197], ["O", 0.4878, 0.4421, 0.0808], ["O", 0.6672, 0.8025, 0.7405], ["Sr", 0.2636, 0.7394, 0.9413], ["Al", 0.4782, 0.0553, 0.6849], ["O", 0.5717, 0.8446, 0.3767], ["Sr", 0.6305, 0.4867, 0.5624], ["Al", 0.059, 0.4982, 0.2746], ["Al", 0.1777, 0.0046, 0.009], ["Sr", 0.6721, 0.3638, 0.0988], ["Sr", 0.9726, 0.2586, 0.3116], ["Sr", 0.152, 0.2623, 0.0805], ["N", 0.4094, 0.6293, 0.8687], ["O", 0.0173, 0.6288, 0.2334], ["Al", 0.755, 0.3545, 0.7973], ["Sr", 0.4028, 0.8052, 0.4785], ["O", 0.753, 0.9867, 0.6305], ["O", 0.8022, 0.2967, 0.239], ["Sr", 0.1268, 0.3501, 0.5068], ["N", 0.2672, 0.8625, 0.712], ["O", 0.1778, 0.5274, 0.3553], ["Sr", 0.5623, 0.59, 0.9752], ["Sr", 0.304, 0.47, 0.9733], ["Sr", 0.8686, 0.7045, 0.3221], ["O", 0.1549, 0.2053, 0.3195], ["Sr", 0.7092, 0.8619, 0.9414], ["O", 0.1563, 0.7699, 0.5397], ["Sr", 0.9525, 0.7006, 0.028], ["Sr", 0.6923, 0.1828, 0.6076], ["N", 0.35, 0.6605, 0.6253], ["O", 0.3797, 0.6997, 0.3123], ["Sr", 0.5024, 0.3008, 0.4148], ["N", 0.2792, 0.9195, 0.0683], ["Sr", 0.957, 0.4217, 0.9787], ["Sr", 0.0226, 0.1596, 0.7176], ["O", 0.7297, 0.6268, 0.4519], ["O", 0.7788, 0.3628, 0.9429], ["O", 0.1276, 0.3718, 0.9103], ["O", 0.9801, 0.2232, 0.521], ["Sr", 0.436, 0.2574, 0.1213], ["Sr", 0.5307, 0.0426, 0.3991], ["O", 0.6064, 0.2124, 0.2454], ["Sr", 0.1989, 0.7048, 0.2508], ["O", 0.0934, 0.0606, 0.1082], ["O", 0.5224, 0.9311, 0.6092], ["O", 0.6354, 0.2894, 0.7703], ["N", 0.3465, 0.0851, 0.7496], ["O", 0.0395, 0.3979, 0.1733], ["Sr", 0.7909, 0.4643, 0.3393], ["Al", 0.2339, 0.728, 0.6681], ["Sr", 0.347, 0.519, 0.4874], ["O", 0.249, 0.6171, 0.0905], ["Al", 0.3843, 0.5578, 0.736], ["Sr", 0.4537, 0.3046, 0.7438], ["Sr", 0.4412, 0.0482, 0.9541], ["N", 0.4938, 0.159, 0.5738], ["O", 0.7629, 0.669, 0.9673], ["O", 0.2944, 0.4502, 0.7718], ["Sr", 0.0559, 0.6106, 0.5073], ["O", 0.2732, 0.9504, 0.4507], ["O", 0.7667, 0.4682, 0.7128], ["Al", 0.1925, 0.9049, 0.5625], ["Sr", 0.3694, 0.518, 0.2228], ["Sr", 0.4495, 0.8425, 0.1775], ["Sr", 0.46, 0.7907, 0.7564], ["O", 0.5392, 0.013, 0.175], ["N", 0.5783, 0.0155, 0.809], ["O", 0.9787, 0.4531, 0.3943], ["Sr", 0.8911, 0.3788, 0.5918], ["N", 0.7038, 0.3234, 0.4571], ["O", 0.8447, 0.8692, 0.4012], ["O", 0.472, 0.4755, 0.66], ["O", 0.8461, 0.2553, 0.7488], ["N", 0.113, 0.0031, 0.6315], ["Al", 0.0395, 0.5884, 0.7535], ["Al", 0.167, 0.3936, 0.7686], ["Al", 0.2574, 0.1738, 0.831], ["Sr", 0.7111, 0.1484, 0.891], ["N", 0.5977, 0.7553, 0.1004], ["O", 0.5012, 0.4907, 0.3844], ["O", 0.2885, 0.3456, 0.1933], ["O", 0.1948, 0.2591, 0.7217], ["N", 0.0758, 0.4686, 0.6717], ["O", 0.3698, 0.1646, 0.3101], ["Al", 0.2245, 0.9943, 0.7493], ["Al", 0.6272, 0.1125, 0.1365], ["O", 0.9553, 0.6721, 0.6641], ["Sr", 0.2303, 0.0322, 0.2677], ["Al", 0.727, 0.6967, 0.1064], ["Sr", 0.8009, 0.6409, 0.7748], ["Sr", 0.2917, 0.1411, 0.5407], ["Sr", 0.8886, 0.027, 0.4942], ["Sr", 0.7097, 0.9175, 0.2536], ["Sr", 0.7098, 0.8051, 0.5231], ["O", 0.7384, 0.5851, 0.1949], ["O", 0.7429, 0.0968, 0.3787]]}, "run_times": ["r²SCAN and HSE06 on the channel's crystal in our DFT code (8 atoms): 8 s on 16 vCPUs (Intel Xeon).", "melt and quench of the insulator on the channel with PET-MAD, 10 runs (281 atoms): 626 to 1,170 s each on 16 vCPUs (AMD EPYC, Intel Xeon).", "r²SCAN relaxation of the stack in our DFT code, 10 runs (377 atoms): 323 to 743 s each on 16 vCPUs (AMD EPYC, Intel Xeon).", "melt, quench and vibrations of the glass with PET-MAD, on its energy's gradient, 6 runs (110 atoms): 2,585 to 3,644 s each on 4 vCPUs (AMD EPYC).", "r²SCAN relaxation of the glass in our DFT code, 6 runs (110 atoms): 165 to 582 s each on 16 vCPUs (AMD EPYC, Intel Xeon).", "levels of the glass in our DFT code, once with HSE06 and twice with dielectric-dependent PBE0, 6 runs (110 atoms): 244 to 824 s each on 16 vCPUs (AMD EPYC, Intel Xeon)."]}